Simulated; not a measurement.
{"material": "amorphous Hf₄₆Al₃₄La₂₀ oxide", "family": "amorphous high-κ oxides", "design": {"base": "Hf", "second": "La", "second_percent": 20, "third": "Al", "third_percent": 34, "fourth": null, "fourth_percent": 0, "nitrogen": 0}, "nominal_atomic_percent": {"Al": 12.45, "Hf": 16.85, "La": 7.33, "O": 63.37}, "method": "One cell of this glass, which learned potentials quenched from the melt and DFT then relaxed. One cell's values scatter about the glass's. Springs kept the hot anions from pairing. So fast a quench leaves more disorder than a real glass has, and the composition may really crystallise or unmix. VASP then calculated the cells in r²SCAN+rVV10 at one k-point, without spin. A cell counts as relaxed if no force is over 0.15 eV/Å. A learned potential proposes how the ions follow a strain or a field, and directions in which it slides are pinned. That can leave one cell's modulus a fifth too high. The moduli are Voigt's averages, an upper bound. Neighbours are counted within 1.32 times the cation's usual distance to its three nearest anions, and their means are over the cations. The mean bond length averages each kind of bond's median. The formation energy is from the elements' crystals and molecules, whose runs had their own cutoff and k-meshes, with no correction. The electrons' responses are plain r²SCAN's. The spectrum is of independent electrons on a finer mesh, with the empty bands raised by HSE06's shift. Tauc's line is fitted where α is 30,000 to 200,000 per cm, and no gap is given where it ends well below the cells' lowest transitions. The index is at 633 nm, from ε∞ in a finite field, with that spectrum's dispersion.", "check_against_measurements": {"summary": "Against measurements on dense films and bulk glasses of oxides and oxynitrides, this method's mean error, and its root-mean-square error in a change, were: density 1% low and 5% (45 cases); Young's modulus 18% low and 21% (29 cases); index 1% high and 3% (34 cases); dielectric constant κ 3% low and 37% (76 cases); Tauc gap 13% low and 23% (31 cases, and 1 with no value). Over amorphous materials of all sorts, they were 1% high and 2% for 50 bond lengths, and 1% high and 13% for 53 coordination numbers. No formation energy or thermal conductivity was compared.", "properties": {"density": {"bar": "met", "least_change_taken_as_resolved": "12%"}, "Young's modulus": {"bar": "missed, with an error in a change of 21% (23% among films), against a bar of 11% and 64% for predicting no change", "least_change_taken_as_resolved": "26%"}, "refractive index": {"bar": "missed, with an error in a change of 4.1% among films, against a bar of 3.5% and 19% for predicting no change", "least_change_taken_as_resolved": "7%"}, "dielectric constant κ": {"bar": "missed, with an error in a change of 37% (45% among films), against a bar of 15% and 90% for predicting no change", "least_change_taken_as_resolved": "57%"}, "Tauc gap": {"bar": "missed, with an error in a change of 23%, against a bar of 9% and 39% for predicting no change", "least_change_taken_as_resolved": "26%"}, "mean bond length": {"bar": "missed, with an error in a change of 2.7% among films, against a bar of 2% and 22% for predicting no change", "least_change_taken_as_resolved": "4%"}, "mean coordination number": {"bar": "missed, with an error in a change of 13% (15% among films), against a bar of 10% and 69% for predicting no change", "least_change_taken_as_resolved": "17%"}}}, "atoms_in_the_cell": {"Al": 13, "Hf": 17, "La": 7, "O": 64}, "density_g_per_cm3": 7.212, "youngs_modulus_gpa": 130.128, "mean_coordination": 6.108, "mean_bond_length_angstrom": 2.133, "formation_energy_ev_per_atom": -3.601, "static_dielectric_constant": 18.892, "refractive_index": 1.985, "tauc_gap_ev": 5.712, "bulk_modulus_gpa": 119.859, "shear_modulus_gpa": 49.326, "electronic_dielectric_constant": 3.842, "hse06_gap_between_levels_at_gamma_ev": 5.336, "failures": [], "structure_from_the_learned_potential": {"cubic_cell_side_angstrom": 10.752, "positions_angstrom": {"Al": [[8.214, 2.959, 9.859], [1.256, 8.256, 7.43], [9.374, 8.371, 8.726], [8.199, 9.731, 6.072], [5.134, 6.143, 6.001], [1.761, 0.579, 2.76], [5.275, 10.01, 6.346], [3.853, 1.521, 8.723], [0.377, 6.93, 3.435], [2.23, 3.492, 7.737], [7.182, 5.494, 0.232], [9.503, 5.161, 1.87], [6.737, 7.583, 8.179]], "Hf": [[4.964, 4.798, 8.952], [1.645, 5.805, 6.142], [9.869, 10.093, 3.69], [9.533, 8.444, 0.963], [3.865, 2.857, 4.835], [9.714, 2.913, 7.018], [2.761, 8.739, 4.574], [3.795, 0.104, 0.751], [7.424, 7.387, 3.405], [6.417, 1.988, 6.98], [5.408, 7.902, 0.695], [5.504, 2.991, 1.042], [0.825, 3.528, 3.796], [3.889, 9.116, 8.616], [10.149, 5.598, 9.16], [2.106, 3.477, 0.356], [9.052, 1.763, 1.826]], "La": [[0.422, 0.324, 9.901], [1.866, 7.353, 0.357], [7.035, 3.979, 4.111], [1.189, 0.582, 6.21], [6.114, 0.026, 3.301], [6.98, 0.009, 9.956], [3.937, 5.745, 3.078]], "O": [[5.918, 8.685, 9.429], [1.166, 10.05, 4.15], [9.96, 3.555, 2.439], [4.003, 4.047, 0.028], [1.957, 4.24, 2.184], [6.49, 4.696, 1.693], [1.004, 4.896, 10.222], [6.447, 6.423, 4.83], [7.344, 2.064, 0.597], [8.488, 5.681, 3.221], [7.733, 1.748, 8.535], [8.969, 9.548, 10.063], [2.408, 4.326, 4.927], [4.715, 3.563, 3.069], [3.871, 6.639, 1.078], [8.078, 8.749, 7.479], [0.042, 9.33, 8.076], [9.123, 3.97, 8.639], [8.887, 4.963, 0.237], [6.67, 4.006, 9.915], [2.854, 0.041, 9.316], [2.467, 7.764, 8.689], [4.837, 1.448, 10.264], [10.58, 2.56, 5.236], [4.478, 9.824, 4.824], [5.813, 6.297, 10.189], [3.06, 10.121, 2.51], [3.716, 8.921, 10.704], [5.47, 1.771, 5.165], [10.619, 1.435, 7.874], [10.353, 7.442, 10.091], [6.863, 0.057, 6.245], [9.64, 10.569, 5.596], [0.531, 9.371, 0.968], [5.859, 6.047, 7.617], [10.682, 6.455, 1.748], [3.554, 6.82, 5.411], [2.058, 1.417, 1.034], [9.814, 8.15, 3.231], [3.144, 5.008, 7.753], [10.73, 0.992, 2.729], [8.316, 6.816, 8.853], [2.371, 2.57, 9.215], [7.697, 1.849, 3.278], [5.318, 8.421, 7.077], [5.745, 9.957, 1.052], [9.703, 2.045, 10.636], [7.633, 7.37, 1.181], [0.667, 4.153, 7.225], [2.055, 7.434, 3.141], [5.01, 4.413, 5.543], [7.815, 9.132, 4.427], [4.8, 1.384, 2.025], [5.58, 7.834, 2.755], [7.845, 3.11, 6.187], [2.887, 2.192, 6.703], [0.341, 6.622, 7.649], [0.313, 5.494, 4.484], [8.699, 10.324, 1.958], [5.003, 2.923, 8.101], [4.873, 0.29, 7.764], [2.218, 1.881, 3.934], [2.609, 9.445, 6.754], [1.166, 7.755, 5.627]]}}, "structure_relaxed_by_dft": {"cubic_cell_side_angstrom": 10.741, "positions_angstrom": {"Al": [[8.202, 2.973, 9.863], [1.252, 8.255, 7.402], [9.382, 8.353, 8.707], [8.201, 9.715, 6.067], [5.133, 6.155, 5.999], [1.755, 0.562, 2.76], [5.279, 9.994, 6.341], [3.838, 1.529, 8.691], [0.382, 6.921, 3.43], [2.208, 3.492, 7.745], [7.17, 5.508, 0.229], [9.497, 5.147, 1.864], [6.736, 7.557, 8.184]], "Hf": [[4.947, 4.792, 8.951], [1.636, 5.8, 6.134], [9.858, 10.078, 3.687], [9.525, 8.425, 0.963], [3.86, 2.855, 4.838], [9.69, 2.907, 7.024], [2.772, 8.726, 4.548], [3.781, 0.112, 0.742], [7.429, 7.374, 3.403], [6.413, 1.97, 6.981], [5.397, 7.897, 0.687], [5.497, 2.998, 1.048], [0.831, 3.511, 3.789], [3.885, 9.108, 8.592], [10.148, 5.586, 9.14], [2.095, 3.472, 0.36], [9.04, 1.755, 1.83]], "La": [[0.412, 0.322, 9.888], [1.862, 7.353, 0.359], [7.021, 3.98, 4.12], [1.191, 0.58, 6.2], [6.092, 0.019, 3.291], [6.981, 0.01, 9.964], [3.957, 5.733, 3.069]], "O": [[5.922, 8.681, 9.416], [1.16, 10.03, 4.132], [9.955, 3.547, 2.438], [3.992, 4.042, 0.033], [1.973, 4.228, 2.193], [6.441, 4.738, 1.693], [1.002, 4.898, 10.224], [6.447, 6.433, 4.829], [7.336, 2.076, 0.598], [8.483, 5.668, 3.212], [7.735, 1.745, 8.532], [8.969, 9.531, 10.047], [2.395, 4.302, 4.949], [4.721, 3.543, 3.07], [3.868, 6.63, 1.058], [8.083, 8.714, 7.463], [0.053, 9.334, 8.069], [9.095, 3.973, 8.634], [8.864, 4.93, 0.242], [6.648, 4.003, 9.919], [2.834, 0.048, 9.277], [2.466, 7.743, 8.652], [4.816, 1.448, 10.247], [10.595, 2.572, 5.261], [4.486, 9.81, 4.82], [5.809, 6.304, 10.154], [3.066, 10.103, 2.512], [3.711, 8.92, 10.672], [5.465, 1.766, 5.17], [10.623, 1.443, 7.872], [10.346, 7.43, 10.079], [6.867, 0.047, 6.257], [9.635, 10.568, 5.589], [0.538, 9.364, 0.987], [5.864, 6.029, 7.608], [10.662, 6.455, 1.74], [3.554, 6.817, 5.395], [2.041, 1.41, 1.041], [9.801, 8.135, 3.23], [3.141, 4.997, 7.756], [10.721, 1.0, 2.747], [8.311, 6.796, 8.86], [2.36, 2.568, 9.22], [7.667, 1.86, 3.261], [5.31, 8.401, 7.07], [5.725, 9.953, 1.046], [9.693, 2.05, 10.633], [7.634, 7.352, 1.166], [0.646, 4.172, 7.255], [2.057, 7.414, 3.12], [4.998, 4.43, 5.519], [7.818, 9.125, 4.421], [4.782, 1.382, 2.015], [5.586, 7.831, 2.743], [7.83, 3.105, 6.181], [2.892, 2.185, 6.731], [0.308, 6.645, 7.626], [0.325, 5.482, 4.469], [8.689, 10.321, 1.942], [5.007, 2.921, 8.093], [4.872, 0.285, 7.759], [2.224, 1.862, 3.938], [2.612, 9.431, 6.717], [1.166, 7.746, 5.601]]}}, "run_times": ["melt and quench on the learned potential PET-MAD-S 1.6 (with VASP's single points, to correct its pressure), 6 runs (101 atoms): 6,177 to 13,662 s each on 4 vCPUs (AMD EPYC, Intel Xeon).", "r²SCAN+rVV10 relaxation in VASP, 6 runs (101 atoms): 425 to 1,100 s each on 16 vCPUs (AMD EPYC, Intel Xeon).", "r²SCAN response to a field in VASP, 4 runs (101 atoms): 1,762 to 2,155 s each on 16 vCPUs (AMD EPYC, Intel Xeon).", "r²SCAN+rVV10 force constants in VASP, 4 runs (101 atoms): 920 to 1,215 s each on 16 vCPUs (AMD EPYC, Intel Xeon).", "r²SCAN+rVV10 elastic constants in VASP, 6 runs (101 atoms): 946 to 4,918 s each on 16 vCPUs (AMD EPYC, Intel Xeon).", "HSE06 levels in VASP, 4 runs (101 atoms): 208 to 373 s each on 16 vCPUs (AMD EPYC).", "r²SCAN optical spectrum in VASP, 4 runs (101 atoms): 671 to 1,055 s each on 16 vCPUs (AMD EPYC, Intel Xeon)."]}